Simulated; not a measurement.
{"formula": "K4B10O15(OH)4", "space_group": "C2/c", "property": "point defect", "of": {"defect": "Pm on K's site", "site": ["K", "8f", 0.2162, 0.3907, 0.347]}, "method": {"name": "HSE06 supercell at one k-point, with the atoms held where r²SCAN left them after a search in PBEsol, and corrected for its size, with the 4f electrons of Pm held in the core, as many as Pm³⁺ has", "program": "VASP 6.6.1, with our DFT code for the band gap and the permittivities, and pydefect 0.10.1 for the correction", "known_error": "This sort of defect wasn't checked systematically, but donors' levels deeper than 0.1 eV were 0.3 eV from measured ones on average, and anion vacancies' 0.5 eV; any level at which the 4f shell of Pm gains or loses an electron is missing, and so is any charge that needs one."}, "notes": ["The 4f electrons of Pm are held in the core, so any band edge, level or trapping that they would bring is left out.", "Only the nearest neighbours are listed, so longer bonds may be left out.", "The remaining notes are on the crystal's structure and ground state.", "The gap in r²SCAN is typically 20 to 30% too narrow, by our tests."], "caution": "Some of these results are doubtful; see the notes after them.", "values": {"host_band_gap_eV": 7.01, "stable_charges": [2, 1, 0, -1, -2], "transition_levels": [{"charges": "+2/+1", "above_valence_band_eV": 4.1, "below_conduction_band_eV": 2.91}, {"charges": "+1/0", "above_valence_band_eV": 5.08, "below_conduction_band_eV": 1.93}, {"charges": "0/-1", "above_valence_band_eV": 5.82, "below_conduction_band_eV": 1.19}, {"charges": "-1/-2", "above_valence_band_eV": 6.29, "below_conduction_band_eV": 0.72}]}, "structure": {"cell": {"a": 18.021, "b": 6.852, "c": 13.239, "beta": 95.19}, "sites": [["K", "8f", 0.0611, 0.1333, 0.4326], ["K", "8f", 0.2162, 0.3907, 0.347], ["H", "8f", 0.0625, 0.3428, 0.2239], ["H", "8f", 0.1684, 0.0912, 0.8451], ["B", "8f", 0.036, 0.34, 0.83], ["B", "8f", 0.0828, 0.1569, 0.6879], ["B", "8f", 0.109, 0.3909, 0.9977], ["B", "8f", 0.1303, 0.1645, 0.1453], ["B", "8f", 0.2259, 0.4038, 0.0993], ["O", "4e", 0, 0.5392, 0.25], ["O", "8f", 0.019, 0.2063, 0.6299], ["O", "8f", 0.0731, 0.4598, 0.9104], ["O", "8f", 0.0887, 0.2327, 0.0495], ["O", "8f", 0.0939, 0.2267, 0.233], ["O", "8f", 0.0957, 0.2191, 0.7866], ["O", "8f", 0.136, 0.0474, 0.6455], ["O", "8f", 0.1739, 0.4949, 0.0317], ["O", "8f", 0.2049, 0.0123, 0.8883], ["O", "8f", 0.2089, 0.2414, 0.1503]], "relaxed_in": "r²SCAN", "starting_structure": "a measured one from the Crystallography Open Database"}, "ground_state": {"method": "r²SCAN", "program": "our DFT code", "energy_above_hull_meV_per_atom": 0, "magnetic_order": "none"}, "notes_on_the_results": {"notes": ["Charges from +2 to −2 were calculated, in a supercell of 148 atoms whose images lie 9.6 Å apart. There, at one mean-value k-point, away from Γ, VASP relaxed 22 defect structures with PBEsol, and then, with r²SCAN, the best at each charge that the defect held. A relaxation stops, often at its first step in the second functional, once it is predicted to gain under 4 meV more in the first or 8 meV in the second, and that gain is counted. One that runs out of steps may have up to 50 meV left. The size correction (after Kumagai and Oba) uses a static permittivity of 4.8 to 5.6 by axis. Of two sites it is on the one that is lowest at a charge of +2, by 0.02 eV in PBEsol. Its other charges were started only there, and on another site its levels may differ.", "VASP then ran HSE06 on five of the defect's structures and on the perfect cell, with the atoms held. Those are the states that were stable in r²SCAN or might become so, and the hybrid hasn't tested any other charge. The valence-band top is the perfect cell's highest level, moved by r²SCAN's step from its k-point to the true top, and the gap of 7.0 eV is HSE06's by our DFT code.", "As the Fermi level rises through the gap, the defect's charge goes from +2 to +1, then 0, then −1, then −2. (+2/+1) lies 4.10 eV above the valence-band top and 2.91 eV below the conduction-band bottom. (+1/0) lies 5.08 eV above the valence-band top and 1.93 eV below the conduction-band bottom. (0/−1) lies 5.82 eV above the valence-band top and 1.19 eV below the conduction-band bottom. (−1/−2) lies 6.29 eV above the valence-band top and 0.72 eV below the conduction-band bottom.", "Counting from the valence-band top, the study from r²SCAN's energies, in the same gap, has (+2/+1) at 4.04 eV; (+1/0) at 5.14 eV; (0/−1) at 5.73 eV; (−1/−2) at 6.32 eV.", "At a charge of +2, it has 7 O at 2.35 to 2.68 Å, 1 H at 2.95 Å and 1 B at 3.05 Å, where K had 7 O at 2.69 to 2.96 Å, 1 H at 3.10 Å and 1 B at 3.26 Å, and lies 0.3 Å off the site, and one H atom has moved 1.0 Å towards the defect's site. At a charge of +1, with one unpaired electron and 63% of the atoms' spin on one Pm, it has 7 O at 2.39 to 2.79 Å, 2 B at 2.85 to 3.17 Å and 1 H at 2.93 Å, where K had 7 O at 2.69 to 2.96 Å, 1 H at 3.10 Å and 1 B at 3.26 Å, and lies 0.5 Å off the site, and one H atom has moved 1.0 Å towards the defect's site. At a charge of 0, it has 8 O at 2.34 to 2.79 Å, 2 B at 2.68 to 2.86 Å and 1 H at 2.99 Å, where K had 7 O at 2.69 to 2.96 Å, 1 H at 3.10 Å and 1 B at 3.26 Å (of which 1 O is now 3.10 Å away), and lies 0.7 Å off the site, and one O atom has moved 2.2 Å off its site. At a charge of −1, with one unpaired electron and 54% of the atoms' spin on one Pm, it has 7 O at 2.35 to 2.72 Å, 2 B at 2.85 to 3.24 Å and 1 H at 2.96 Å, where K had 7 O at 2.69 to 2.96 Å, 1 H at 3.10 Å and 1 B at 3.26 Å (of which 1 O is now 3.18 Å away), and lies 0.7 Å off the site, and one O atom has moved 1.9 Å off its site. At a charge of −2, it has 7 O at 2.46 to 2.81 Å, 2 B at 2.55 to 3.34 Å and 1 H at 2.93 Å, where K had 7 O at 2.69 to 2.96 Å, 1 H at 3.10 Å and 1 B at 3.26 Å (of which 1 O is now 3.33 Å away), and lies 0.7 Å off the site, and one O atom has moved 1.9 Å off its site.", "In the study in r²SCAN, the last electron at a charge of −2 is bound hardly more deeply, if at all, than one that traps itself in the perfect crystal, which gains perhaps 1.06 eV with its self-interaction avoided. So it may belong or pass to the host, and that charge may not be stable. HSE06 often makes so wide a gap too narrow, by a few tenths of an eV or, in the widest, by over 2 eV, so levels may lie further from one edge or both than is given, and one just inside the true gap may be missed."]}, "run_times": {"this_property": ["Our DFT code, r²SCAN single point (74 atoms, 15 k-points): 25 s on 16 vCPUs (Intel Xeon).", "Our DFT code, HSE06 single point with band energies (74 atoms, 9 k-points, bands at 1 k-point): 3.9 min on 32 vCPUs (Intel Xeon).", "Our DFT code, r²SCAN single point with band energies (74 atoms, 30 k-points, bands at 4 k-points): 21 s on 16 vCPUs (Intel Xeon).", "Our DFT code, r²SCAN DFPT Γ-point phonons, permittivity and Born charges with their ground state (74 atoms, 15 k-points, further k-points of its own for the field's response): 6.8 min on 16 vCPUs (Intel Xeon).", "pydefect, finite-size charge corrections, 26 runs: 1 to 4 s each on 4 vCPUs, summing to 54 s.", "Its runs, timed or not, include those on the perfect crystal, and the semilocal search for the defect's structures."]}}